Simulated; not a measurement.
{"formula": "Sc8Sb", "space_group": "I4/mmm", "property": "Bader charges", "method": {"name": "r²SCAN, with Bader's analysis of the density", "program": "our DFT code", "known_error": "In our tests on over 100 crystals, our DFT code's and VASP's mean charges of an element differed by 0.01 e in the median, and by about 0.3 e at most, in perchlorates, where our DFT code's match a calculation with all the electrons."}, "notes": ["A Bader charge is not an oxidation state: in a salt it's usually smaller, and in an alloy it also counts how the atoms share the space.", "Our own script averages the atoms' charges, and gives any maximum of the density on a bond between two like atoms of a non-metal or metalloid to those atoms.", "Electrons between the atoms, as in an electride, count as an atom's unless the density has a maximum there.", "The values leave out spin–orbit coupling."], "caution": "Some of these results are doubtful; see the notes after them.", "structure": {"cell": {"a": 9.873, "c": 4.437}, "sites": [["Sc", "8h", 0.3394, 0.3394, 0], ["Sc", "8i", 0.3298, 0, 0], ["Sb", "2a", 0, 0, 0]], "relaxed_in": "r²SCAN", "starting_structure": "a calculated one from the Alexandria database"}, "values": {"mean_charges_e": {"Sc": null, "Sb": -2.29}, "mean_basin_volumes_Å3": {"Sc": 20.7, "Sb": 40.0}, "electrons_outside_the_atoms_per_formula_unit": null}, "ground_state": {"method": "r²SCAN", "program": "our DFT code", "energy_above_hull_meV_per_atom": 96, "magnetic_order": "antiferromagnetic", "kind_of_order_is_decided_in_this_method": false}, "notes_on_the_results": {"notes": ["The density has maxima away from the nuclei, whose 1.24 electrons per formula unit belong to no atom.", "Some are so faint that a small change of the density could remove them. Sc has +0.44 e with them and about +0.29 without, so its charge is not settled.", "The basins leave out 5% of the cell, where the density is under 0.001 electrons per bohr³ or belongs to no atom.", "The remaining notes are on the crystal's structure and ground state.", "The magnetic order is undecided, since the lowest states are too close to rank with confidence. DFT often gives a metal weak moments that the real one lacks, so this one's may not be real."]}, "run_times": {"this_property": ["Our DFT code, r²SCAN single point with Bader charges (18 atoms, 324 k-points, spin-polarised): 2.1 min on 16 vCPUs (AMD EPYC)."]}}